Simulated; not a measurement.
{"formula": "Rb2VF5", "space_group": "P4/mmm", "property": "orbital make-up of the electronic states", "method": {"name": "r²SCAN+U (U = 1 eV on V), with Löwdin's projections of the states", "program": "our DFT code", "known_error": "In our tests on eleven compounds of Cr to Ni, VASP's U, which acts on other orbitals than our DFT code's, gave the d states 1 to 9 points more of the valence edge, in one made the lowest empty state another band's, and moved the d states' centre up by up to 0.4 eV and the anion's p down by up to 0.6 in the five where those were compared, while another choice of orbitals often changes a share by 10 to 60% of itself."}, "notes": ["Our DFT code projects the states on free atoms' orbitals, made orthogonal by Löwdin's method, and our own script averages over energy, so counts and shares are approximate.", "A shell's centre is the mean energy of the middle 80% of its filled states, over all its element's atoms, and its marks are the means around their 10% and 90% points. Its count includes its share of the bonds, so a formally empty shell has one too.", "What a shell has below the lowest energy that is counted, as in the 2s bands of N, O and F, is left out, so its count can be short.", "Energies are from the valence-band top, and states are counted down to −12 eV, or −17 for Rb 4p. A shell may have gaps between its marks, so its centre is a mean and needn't be a level. Weight in a distant band can pull a mark far out, and the centre too.", "The U lowers the filled states of the shell that it acts on and raises the empty ones, so these figures depend on its size.", "The shares of the highest filled and the lowest empty state are means over any states that are degenerate with them. Those within 0.3 eV can differ, since a flatter band nearby can outweigh that state.", "The rest of the states lies in shells that aren't named, such as most elements' outer s, or in no orbital, as between the atoms. Most metals' empty p shells aren't projected on, so their neighbours' counts and shares take in part of that weight.", "These states are calculated without spin–orbit coupling, which would split Rb 4p.", "The remaining notes are on the crystal's structure and ground state.", "In our tests on five chlorides and bromides, the gap in r²SCAN with a U was up to 1.5 eV too narrow. We have tested no fluoride, whose gap may be several eV too narrow.", "r²SCAN+U can choose the wrong magnetic order, or give one to a crystal that really has none."], "caution": "The crystal's structure or ground state is in some doubt; see the notes after the results.", "values": {"filled_shells": {"Rb 4p": {"electrons_per_atom": 6.0, "centre_eV": -10.09, "lower_mark_eV": -10.2, "upper_mark_eV": -9.9}, "V 3d": {"electrons_per_atom": 3.0, "centre_eV": -2.3, "lower_mark_eV": -5.8, "upper_mark_eV": 0.0}, "F 2p": {"electrons_per_atom": 5.7, "centre_eV": -4.48, "lower_mark_eV": -5.8, "upper_mark_eV": -3.6}}, "shares_within_0.3_eV_of_the_valence_band_top_percent": {"V 3d": 81, "F 2p": 18, "the rest": 2}, "shares_within_0.3_eV_of_the_conduction_band_bottom_percent": {"V 3d": 86, "F 2p": 12, "the rest": 2}, "shares_of_the_highest_filled_state_percent": {"V 3d": 80, "F 2p": 18, "the rest": 1}, "shares_of_the_lowest_empty_state_percent": {"V 3d": 86, "F 2p": 12, "the rest": 2}}, "structure": {"cell": {"a": 6.173, "c": 3.994}, "sites": [["Rb", "2e", 0, 0.5, 0.5], ["V", "1a", 0, 0, 0], ["F", "1b", 0, 0, 0.5], ["F", "4j", 0.2189, 0.2189, 0]], "relaxed_in": "r²SCAN+U (U = 1 eV on V)", "starting_structure": "a calculated one, made by putting other elements into a structure from the Materials Project or the Crystallography Open Database and relaxing it with the learned potential PET-OMat"}, "ground_state": {"method": "r²SCAN+U", "program": "our DFT code", "energy_above_hull_meV_per_atom": 0, "magnetic_order": "antiferromagnetic"}, "notes_on_the_results": {"notes": ["The highest energy at which Rb 4p holds most of the states is −9.81 eV, and the next band begins 2.85 eV above that.", "The remaining notes are on the crystal's structure and ground state.", "The electrons with a U may settle in several states, and this is the lowest that a search found in this cell."]}, "run_times": {"this_property": ["Our DFT code, r²SCAN+U single point with density of states (16 atoms, 5×5×5 k-mesh, 10×10×10 k-mesh for the density of states, spin-polarised): 53 s on 16 vCPUs (Intel Xeon)."]}}